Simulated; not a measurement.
{"formula": "MnCr2TiO6", "space_group": "R3", "property": "piezoelectric response", "method": {"name": "r²SCAN+U (U = 1.7 eV on Mn, 1 eV on Cr and 1.4 eV on Ti), from the Berry phases and stresses of strained cells, the Born charges and the vibrations at Γ, at 0 K, with those charges from Berry phases, and with the electronic permittivity in HSE06, in its magnetic order", "program": "dft", "known_error": "In our tests of r²SCAN on three crystals like wurtzite, d₃₃ was 2 to 20% from the measured one, and a soft crystal's coefficients, or those whose electrons' and atoms' parts largely cancel, can be much further off; none of those tests was on a magnet."}, "notes": ["Perturbation theory here doesn't take r²SCAN with spin, so the electronic permittivity, on which k² and g rest in part, is HSE06's. In our tests HSE06's electronic permittivity was 5% below the measured one in MnO, and 7 to 25% below PBEsol+U's in four oxides.", "The coefficients are the independent ones of one domain, in Voigt's notation, with x along a and y in the plane of a and b. e is for a held strain, and d for a free crystal. Both change sign in the inverted crystal.", "The remaining notes are on the crystal's structure and ground state.", "In our tests on oxides, the gap in r²SCAN with a U missed measured ones by 0.5 eV on average, and was about as often too wide as too narrow.", "r²SCAN+U can choose the wrong magnetic order, or give one to a crystal that really has none."], "values": {"largest_longitudinal_e_C_per_m2": 0.95, "largest_longitudinal_d_pC_per_N": 4.5, "largest_shear_d_pC_per_N": 8.4, "size_of_hydrostatic_d_pC_per_N": 0.7, "largest_longitudinal_g_mV_m_per_N": 32.6, "largest_thickness_coupling_k2_percent": 1.9, "largest_shear_thickness_coupling_k2_percent": 5.1, "largest_clamped_film_e31f_C_per_m2": 0.96, "largest_harvesting_figure_GPa": 6.9, "e_C_per_m2": {"e11": -0.3, "e14": 0.17, "e15": -0.7, "e22": -0.34, "e31": -0.39, "e33": 0.23}, "d_pC_per_N": {"d11": -1.5, "d14": 1.7, "d15": -6.9, "d22": -1.8, "d31": -1.4, "d33": 2.1}, "elastic_constants_GPa": {"C11": 343, "C12": 162, "C13": 144, "C33": 298, "C44": 98.6, "C14": -3.2, "C15": 2.5}}, "structure": {"cell": {"a": 5.076, "c": 13.759}, "sites": [["Mn", "3a", 0, 0, 0], ["Cr", "3a", 0, 0, 0.2106], ["Cr", "3a", 0, 0, 0.7111], ["Ti", "3a", 0, 0, 0.5091], ["O", "9b", -0.0028, 0.3162, 0.1197], ["O", "9b", 0.0574, 0.6954, 0.2798]], "relaxed_in": "r²SCAN+U (U = 1.7 eV on Mn, 1 eV on Cr and 1.4 eV on Ti)", "starting_structure": "a calculated one from the Alexandria database"}, "ground_state": {"method": "r²SCAN+U", "program": "dft", "energy_above_hull_meV_per_atom": 48, "magnetic_order": "ferrimagnetic"}, "notes_on_the_results": {"notes": ["The longitudinal e is largest in size along (x, y, z) = (−0.63, −0.63, 0.45), at −0.95 C/m². Of that, −0.03 comes from the electrons with the atoms held, and −0.92 from the atoms' shifts.", "A plate's most nearly longitudinal thickness vibration has a coupling k² of up to 1.9%, with the plate's normal along (x, y, z) = (−0.63, −0.63, 0.45). Along it, the static permittivity with the cell held is 14.8, and the stiffness against stretching is 346 GPa. A shear thickness vibration's k² is up to 5.1%, with the normal along (x, y, z) = (0.28, 0.96, 0.00). Its motion is along (x, y, z) = (−0.42, 0.12, 0.90), with an e of 0.83 C/m² in size and a stiffness at zero field of 100 GPa. The static permittivity along that normal is 14.5.", "In a film that its substrate holds in the plane, the transverse coefficient e₃₁,f, which is the charge on its faces for a stretch in the plane, is up to 0.96 C/m² in size, with the film's normal along (x, y, z) = (0.00, 0.87, 0.49). With that normal, e₃₁,f is +0.96 C/m² for a stretch along (x, y, z) = (−0.48, −0.43, 0.77), against +0.35 for one across that. Of the +0.96, +0.03 comes from the electrons with the atoms held, and +0.93 from the atoms' shifts. The harvesting figure e₃₁,f²/ε is up to 6.9 GPa, with the normal along (x, y, z) = (0.00, 0.87, 0.49), where the film's relative permittivity is 15.1.", "In size, the largest longitudinal d is 4.5 pC/N, along (x, y, z) = (−0.64, −0.64, 0.42). The largest voltage coefficient g of a plate with electrodes on its faces, which is d over the free crystal's permittivity, both along its normal, is 32.6 mV m/N, along (x, y, z) = (−0.64, −0.64, 0.42). The largest shear coefficient of any cut is 8.4 pC/N in size, with the field along (x, y, z) = (0.28, 0.96, 0.00), and the shear in a plane that contains the field. The hydrostatic coefficient, which is the polarisation that an equal pressure on all sides gives, is 0.7 pC/N in size. For a field along the polar axis, in whichever sense gives the larger result, the least of the three principal strain coefficients is −1.4 pC/N.", "For comparison, the crystal was relaxed again and calculated wholly in PBEsol, with a U of 2.8 eV on Cr and 3.9 eV on Mn. Its volume there is 0.7% smaller. Its gap on the k-mesh is then 2.03 eV. That gives a largest longitudinal e of 1.00 C/m² and d of 5.0 pC/N. That relaxation, and any run in PBEsol with phonons or Berry phases, count in this record's times, but not in its values."]}, "run_times": {"this_property": ["r²SCAN+U finite-difference Γ-point phonons with their ground state (10 atoms, 162 k-points, spin-polarised): 81 s on 16 vCPUs (AMD EPYC).", "r²SCAN+U single point with Berry-phase polarisation, 6 runs (10 atoms, spin-polarised): from 23 s to 48 s (both of those: 5×5×5 k-mesh) on 4 vCPUs (Intel Xeon), summing to 3.8 min.", "r²SCAN+U single point with Berry-phase polarisation, 20 runs (10 atoms, 6×6×6 k-mesh, spin-polarised): 9 to 32 s each on 16 vCPUs, summing to 5.7 min.", "HSE06 single point (10 atoms, 50 k-points, spin-polarised): 14 s on 16 vCPUs (AMD EPYC).", "HSE06 DFPT permittivity and Born charges with their ground state (10 atoms, 50 k-points, further k-points of its own for the field's response, spin-polarised): 86 s on 16 vCPUs (AMD EPYC).", "PBEsol+U single point, 2 runs (10 atoms, spin-polarised): 12 s (98 k-points) and 27 s (432 k-points) on 4 vCPUs (Intel Xeon).", "PBEsol+U relaxation (10 atoms, 98 k-points, spin-polarised, 6 steps): 18 s on 4 vCPUs (Intel Xeon).", "PBEsol+U single point with band energies (10 atoms, 432 k-points, bands at 93 k-points, spin-polarised): 10 s on 16 vCPUs (AMD EPYC).", "PBEsol+U single point with band energies, 2 runs (10 atoms, 432 k-points, bands at 52 k-points, spin-polarised): 31 to 33 s each on 4 vCPUs (Intel Xeon).", "PBEsol+U DFPT Γ-point phonons, permittivity and Born charges with their ground state (10 atoms, 162 k-points, further k-points of its own for the field's response, spin-polarised): 48 s on 16 vCPUs (Intel Xeon).", "PBEsol+U single point with Berry-phase polarisation, 5 runs (10 atoms, 5×5×5 k-mesh, spin-polarised): 11 to 27 s each on 4 vCPUs (Intel Xeon), summing to 1.8 min.", "Together these used 3.1 vCPU-hours."]}}